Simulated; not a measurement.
{"formula": "Na2BiAsTe4", "space_group": "P2/m", "property": "electric field gradients and quadrupole couplings", "method": {"name": "r²SCAN+rVV10", "program": "dft", "known_error": "In our tests on 74 crystals, 83 quadrupole couplings of various elements lay typically 10% from the measured ones, and within 25% four times in five, though small ones can be far off."}, "notes": ["The gradients are for atoms at rest. Vzz is the tensor's principal value of largest size. A coupling is the size of eQVzz/h, for the isotope's tabulated quadrupole moment Q (Stone, IAEA, INDC(NDS)-0833, 2021, and for Bi arXiv:2503.19488). A site's number counts its element's sites in the structure's order. The gradients are calculated with harder PAW data than usual, which can change the gradients at elements other than Bi by about a tenth.", "Spin–orbit coupling is left out, which can move the gradients at and beside Bi and Te. In our tests it moved some heavy elements' by next to nothing, and Bi's in Bi₂Se₃ by over half.", "The remaining notes are on the crystal's structure and ground state.", "Without spin–orbit coupling, the gap in r²SCAN+rVV10 of a compound of Pb, Bi or Po can be far wider than the real one, as it is in PbTe and Bi₂Te₃.", "With spin–orbit coupling a gap in r²SCAN+rVV10 is usually too narrow, so it needn't be nearer the real one than the gap without."], "values": {"sites": {"Na1": {"Vzz_1e21_V_per_m2": -0.156, "asymmetry": 0.54, "isotope": "23Na", "quadrupole_coupling_size_MHz": 0.392, "highest_NQR_line_MHz": 0.206}, "Na2": {"Vzz_1e21_V_per_m2": -0.26, "asymmetry": 0.45, "isotope": "23Na", "quadrupole_coupling_size_MHz": 0.656, "highest_NQR_line_MHz": 0.339}, "Bi": {"Vzz_1e21_V_per_m2": 4.09, "asymmetry": 0.6, "Vzz_axis": "at 48° to its shortest bond (to Te)", "isotope": "209Bi", "quadrupole_coupling_size_MHz": 41.7, "highest_NQR_line_MHz": 6.75}, "As": {"Vzz_1e21_V_per_m2": -1.3, "asymmetry": 0.13, "isotope": "75As", "quadrupole_coupling_size_MHz": 9.81, "highest_NQR_line_MHz": 4.92}, "Te1": {"Vzz_1e21_V_per_m2": 12.1, "asymmetry": 0.3}, "Te2": {"Vzz_1e21_V_per_m2": -12.1, "asymmetry": 0.75}}}, "structure": {"cell": {"a": 7.52, "b": 4.314, "c": 7.888, "beta": 108.33}, "sites": [["Na", "1a", 0, 0, 0], ["Na", "1e", 0.5, 0.5, 0], ["Bi", "1f", 0, 0.5, 0.5], ["As", "1g", 0.5, 0, 0.5], ["Te", "2m", 0.2628, 0, 0.7333], ["Te", "2n", 0.2768, 0.5, 0.2778]], "relaxed_in": "r²SCAN+rVV10", "starting_structure": "a calculated one from the Alexandria database"}, "ground_state": {"method": "r²SCAN+rVV10", "program": "dft", "energy_above_hull_meV_per_atom": 38, "magnetic_order": "none"}, "notes_on_the_results": {"notes": ["By Löwdin's projections, Bi's p orbital along the axis of Vzz holds 0.84 electrons, and the two across it 0.85 each on average. These counts move charge from anions to cations, so they compare only between sites with like neighbours, and to about 0.03 electron. In our tests an imbalance of under 0.2 electron followed the gradient poorly."]}, "run_times": {"this_property": ["r²SCAN+rVV10 single point with electric field gradients (8 atoms, 168 k-points, 800 eV cutoff): 77 s on 4 vCPUs (Intel Xeon).", "r²SCAN+rVV10 single point (8 atoms, 168 k-points): 37 s on 4 vCPUs (Intel Xeon).", "Together these used 7.6 vCPU-minutes."]}}